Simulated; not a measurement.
{"formula": "Na2Ti3O7", "space_group": "P2_1/m", "property": "relaxed structure and ground state", "method": {"name": "PBE+D3", "program": "dft", "in_general": "The crystal is relaxed with density functional theory in a plane-wave PAW code, using PBE+D3, with spin. That is PBE, a GGA functional, with the D3(BJ) correction for dispersion forces. DFT starts from a learned potential's guess (PET-MAD or PET-OMat) where that lies near the starting structure, and from the starting structure too where the guess goes far. A few collinear magnetic orders are tried wherever a moment survives, and the relaxation keeps the starting symmetry unless such an order lowers it. All this is at 0 K, for perfectly ordered crystals, without zero-point energy, spin–orbit coupling or a Hubbard U."}, "structure": {"cell": {"a": 8.531, "b": 3.793, "c": 9.138, "beta": 101.76}, "sites": [["Na", "2e", -0.0018, 0.25, 0.1578], ["Na", "2e", 0.1832, 0.25, 0.5863], ["Ti", "2e", 0.5307, 0.25, 0.2801], ["Ti", "2e", 0.6482, 0.25, 0.9858], ["Ti", "2e", 0.751, 0.25, 0.6769], ["O", "2e", 0.3016, 0.25, 0.3167], ["O", "2e", 0.4135, 0.25, 0.0428], ["O", "2e", 0.5145, 0.25, 0.7534], ["O", "2e", 0.6488, 0.25, 0.4633], ["O", "2e", 0.7206, 0.25, 0.1889], ["O", "2e", 0.828, 0.25, 0.9099], ["O", "2e", 0.9466, 0.25, 0.6527]], "relaxed_in": "PBE+D3", "starting_structure": "a measured one from the Crystallography Open Database", "before_relaxation": {"space_group": "P2_1/m", "cell": {"a": 8.571, "b": 3.804, "c": 9.135, "beta": 101.57}, "sites": [["Na", "2e", 0.008, 0.25, 0.154], ["Na", "2e", 0.182, 0.25, 0.595], ["Ti", "2e", 0.5278, 0.25, 0.2806], ["Ti", "2e", 0.642, 0.25, 0.9811], ["Ti", "2e", 0.7467, 0.25, 0.673], ["O", "2e", 0.291, 0.25, 0.313], ["O", "2e", 0.405, 0.25, 0.031], ["O", "2e", 0.497, 0.25, 0.745], ["O", "2e", 0.64, 0.25, 0.473], ["O", "2e", 0.721, 0.25, 0.195], ["O", "2e", 0.814, 0.25, 0.885], ["O", "2e", 0.938, 0.25, 0.645]]}}, "values": {"volume_Å3_per_atom": 12.06, "density_g_per_cm3": 3.46, "formation_energy_eV_per_atom": -2.802, "band_gap_eV": 3.15, "least_direct_gap_eV": 3.16, "magnetic_order": "none"}, "measured": ["Measured at an unlisted temperature: a = 8.571 Å, b = 3.804 Å, c = 9.135 Å and β = 101.57° (Andersson and Wadsley, Acta Crystallographica 14, 1245, 1961; COD 2310331). The relaxed volume is 0.8% smaller. In the measured cell, the relaxed fractional coordinates put every atom within 0.24 Å of its measured place."], "notes_on_the_results": {"notes": ["Relaxed Na₂Ti₃O₇: space group P2_1/m, 24 atoms in the primitive cell, 12.06 Å³ per atom, 3.46 g/cm³", "Neighbours: Na1 has 7 O at 2.43 to 2.70 Å. Na2 has 9 O (3 at 2.22 to 2.47 and 6 at 2.79 to 2.93 Å). Ti1 and Ti2 have 6 O at 1.77 to 2.20 Å [TiO₆ octahedron, uneven bonds, angles 78 to 105°]. Ti3 has 6 O (1 at 1.73 and 5 at 1.95 to 2.27 Å) [TiO₆ octahedron, uneven bonds, angles 76 to 104°]. O1 has 3 Ti (2 at 1.95 and 1 at 2.05 Å) and 2 Na at 2.70 and 2.85 Å. O2 has 4 Ti (2 at 1.97, 1 at 2.17 and 1 at 2.19 Å). O3 has 4 Ti (2 at 1.95, 1 at 2.20 and 1 at 2.27 Å, the nearest two 154° apart). O4 has 2 Ti at 1.77 and 1.97 Å (172° apart) and 2 Na at 2.47 Å. O5 has 2 Ti at 1.83 and 1.97 Å (107° apart) and 3 Na (1 at 2.44 and 2 at 2.79 Å). O6 has 2 Ti at 1.81 and 2.10 Å (106° apart) and 3 Na (1 at 2.43 and 2 at 2.56 Å). O7 has 1 Ti at 1.73 Å and 5 Na (1 at 2.22, 2 at 2.55 and 2 at 2.93 Å). The shortest Na–Ti distance is 3.02 Å, Ti–Ti 3.06 Å and Na–Na 3.46 Å.", "DFT ends in this structure both from the starting structure and from a learned potential's guess.", "Formation energy: −2.802 eV per atom, from bcc Na (space group Im-3m), ω-Ti (space group P6/mmm; PBE+D3 puts this form 15 meV per atom lower than hcp Ti) and O₂ molecules.", "Magnetism: no moments survive from a start with parallel spins.", "Band gap (PBE+D3): 3.15 eV, indirect, from Γ to the zone-boundary point k = (0, 0, 0.5). The least direct gap is 3.16 eV, at Γ. Here k is in the reciprocal axes of the conventional cell."]}, "run_times": {"this_calculation": ["The learned potential PET-MAD, first guess at the structure, which DFT may not use (24 atoms): 17 s on 4 vCPUs (Intel Xeon).", "PBE+D3 single point, 2 runs (24 atoms, 36 k-points, spin-polarised): 40 to 46 s each on 4 vCPUs (AMD EPYC).", "PBE+D3 single point (24 atoms, 150 k-points): 4 s on 16 vCPUs (AMD EPYC).", "PBE+D3 relaxation (24 atoms, 36 k-points, 8 steps): 22 s on 16 vCPUs (Intel Xeon).", "PBE+D3 relaxation (24 atoms, 30 k-points, 8 steps): 96 s on 4 vCPUs (AMD EPYC).", "PBE+D3 single point with band energies (24 atoms, 36 k-points, bands at 93 k-points): 23 s on 16 vCPUs (AMD EPYC).", "PBE+D3 single point with band energies (24 atoms, 36 k-points, bands at 36 k-points): 29 s on 4 vCPUs (AMD EPYC).", "s-dftd3, D3 dispersion energies at several volumes (24 atoms): 1 s on 4 vCPUs (AMD EPYC).", "Together these used 28 vCPU-minutes."]}}